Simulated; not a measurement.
{"formula": "InNbOCl4", "space_group": "C2", "property": "orbital make-up of the electronic states", "method": {"name": "r²SCAN+rVV10, with Löwdin's projections of the states", "program": "our DFT code", "known_error": "In our tests on 61 crystals, our DFT code and VASP agreed within 0.05 eV on a centre and 1 point on a share nine times in ten, but another choice of orbitals often changes a share by 10 to 60% of itself, and typically moves a centre by 0.1 eV, or by 0.3 for an early metal's d and 0.7 for a metal's p."}, "notes": ["Our DFT code projects the states on free atoms' orbitals, made orthogonal by Löwdin's method, and our own script averages over energy, so counts and shares are approximate.", "A shell's centre is the mean energy of the middle 80% of its filled states, over all its element's atoms, and its marks are the means around their 10% and 90% points. Its count includes its share of the bonds, so a formally empty shell has one too.", "What a shell has below the lowest energy that is counted, as in the 2s bands of N, O and F, is left out, so its count can be short.", "Energies are from the valence-band top, and states are counted down to −12 eV, or −17 for In 5s. A shell may have gaps between its marks, so its centre is a mean and needn't be a level. Weight in a distant band can pull a mark far out, and the centre too.", "The shares of the highest filled and the lowest empty state are means over any states that are degenerate with them. Those within 0.3 eV can differ, since a flatter band nearby can outweigh that state.", "The rest of the states lies in shells that aren't named, such as most elements' outer s, or in no orbital, as between the atoms. Most metals' empty p shells aren't projected on, so their neighbours' counts and shares take in part of that weight.", "These states are calculated without spin–orbit coupling, which would split In 5p.", "The remaining notes are on the crystal's structure and ground state.", "The gap of a halide in r²SCAN+rVV10 is typically 25 to 35% too narrow, by our tests."], "structure": {"cell": {"a": 12.034, "b": 3.962, "c": 7.314, "beta": 108.58}, "sites": [["In", "2a", 0, 0, 0], ["Nb", "2b", 0, 0.4936, 0.5], ["O", "2b", 0, 0.0482, 0.5], ["Cl", "4c", 0.1424, 0.5586, 0.337], ["Cl", "4c", 0.149, 0.5604, 0.8075]], "relaxed_in": "r²SCAN+rVV10", "starting_structure": "a calculated one from the Alexandria database"}, "values": {"filled_shells": {"In 5s": {"electrons_per_atom": 1.9, "centre_eV": -1.92, "lower_mark_eV": -5.0, "upper_mark_eV": -0.2}, "In 5p": {"electrons_per_atom": 0.6, "centre_eV": -3.28, "lower_mark_eV": -4.8, "upper_mark_eV": -1.8}, "Nb 4d": {"electrons_per_atom": 2.8, "centre_eV": -4.38, "lower_mark_eV": -5.7, "upper_mark_eV": -2.5}, "O 2p": {"electrons_per_atom": 4.7, "centre_eV": -4.03, "lower_mark_eV": -5.9, "upper_mark_eV": -2.1}, "Cl 3p": {"electrons_per_atom": 5.3, "centre_eV": -2.87, "lower_mark_eV": -4.6, "upper_mark_eV": -1.7}}, "shares_within_0.3_eV_of_the_valence_band_top_percent": {"In 5s": 52, "Cl 3p": 42, "Nb 4d": 2, "O 2p": 1, "In 5p": 1, "the rest": 1}, "shares_within_0.3_eV_of_the_conduction_band_bottom_percent": {"Nb 4d": 68, "Cl 3p": 17, "In 5p": 10, "In 5s": 2, "the rest": 2}, "shares_of_the_highest_filled_state_percent": {"Cl 3p": 50, "In 5s": 47, "In 5p": 1, "O 2p": 1, "the rest": 1}, "shares_of_the_lowest_empty_state_percent": {"Nb 4d": 69, "In 5p": 18, "Cl 3p": 10, "In 5s": 1, "the rest": 3}}, "ground_state": {"method": "r²SCAN+rVV10", "program": "our DFT code", "energy_above_hull_meV_per_atom": 66, "magnetic_order": "none"}, "run_times": {"this_property": ["Our DFT code, r²SCAN+rVV10 single point with density of states (7 atoms, 196 k-points, 1,800-point k-mesh for the density of states): 53 s on 16 vCPUs (Intel Xeon)."]}}